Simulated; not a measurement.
{"formula": "Cu2MgCr4S8", "space_group": "R-3m", "property": "Bader charges", "method": {"name": "r²SCAN, with Bader's analysis of the density", "program": "our DFT code", "known_error": "In our tests on over 100 crystals, our DFT code's and VASP's mean charges of an element differed by 0.01 e in the median, and by about 0.3 e at most, in perchlorates, where our DFT code's match a calculation with all the electrons."}, "notes": ["Sites are numbered by element in the order of the structure's list, and are given only where an element's atoms differ by 0.05 e or more.", "A Bader charge is not an oxidation state: in a salt it's usually smaller, and in an alloy it also counts how the atoms share the space.", "Our own script averages the atoms' charges, and gives any maximum of the density on a bond between two like atoms of a non-metal or metalloid to those atoms.", "The remaining notes are on the crystal's structure and ground state.", "r²SCAN can choose the wrong magnetic order, or give one to a crystal that really has none."], "caution": "The crystal's structure or ground state is in some doubt; see the notes after the results.", "structure": {"cell": {"a": 7, "c": 17.822}, "sites": [["Cu", "6c", 0, 0, 0.1407], ["Mg", "3a", 0, 0, 0], ["Cr", "3b", 0, 0, 0.5], ["Cr", "9e", 0.5, 0, 0], ["S", "6c", 0, 0, 0.2635], ["S", "18h", 0.1576, 0.8424, 0.5852]], "relaxed_in": "r²SCAN", "starting_structure": "a calculated one from the Materials Project"}, "values": {"mean_charges_e": {"Cu": 0.49, "Mg": 1.7, "Cr": 1.41, "S": -1.04}, "charges_of_unlike_sites_e": {"S1": -0.95, "S2": -1.07}, "mean_basin_volumes_Å3": {"Cu": 14.0, "Mg": 5.3, "Cr": 9.7, "S": 22.5}}, "ground_state": {"method": "r²SCAN", "program": "our DFT code", "energy_above_hull_meV_per_atom": 20, "magnetic_order": "ferromagnetic"}, "notes_on_the_results": {"notes": ["The remaining notes are on the crystal's structure and ground state.", "The crystal's relaxation began in space group P1 with 15 atoms in the primitive cell, and ended within 0.03 Å of the higher symmetry of space group R-3m.", "Learned potentials relaxed some other structures of this formula and put them higher, and DFT didn't calculate them, so one may still be lower.", "Without a U, the gap in r²SCAN of a compound with moments on an open d shell can be several times too narrow."]}, "run_times": {"this_property": ["Our DFT code, r²SCAN single point with Bader charges (15 atoms, 192 k-points, spin-polarised): 74 s on 16 vCPUs (AMD EPYC)."]}}